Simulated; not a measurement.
{"formula": "Fe4B6O12S", "space_group": "Cm", "property": "orbital make-up of the electronic states", "method": {"name": "r²SCAN+U (U = 2.5 eV on Fe), with Löwdin's projections of the states", "program": "our DFT code", "known_error": "In our tests on eleven compounds of Cr to Ni, VASP's U, which acts on other orbitals than our DFT code's, gave the d states 1 to 9 points more of the valence edge, in one made the lowest empty state another band's, and moved the d states' centre up by up to 0.4 eV and the anion's p down by up to 0.6 in the five where those were compared, while another choice of orbitals often changes a share by 10 to 60% of itself."}, "notes": ["Our DFT code projects the states on free atoms' orbitals, made orthogonal by Löwdin's method, and our own script averages over energy, so counts and shares are approximate.", "A shell's centre is the mean energy of the middle 80% of its filled states, over all its element's atoms, and its marks are the means around their 10% and 90% points. Its count includes its share of the bonds, so a formally empty shell has one too.", "What a shell has below the lowest energy that is counted, as in the 2s bands of N, O and F, is left out, so its count can be short.", "Energies are from the valence-band top, and states are counted down to −12 eV. A shell may have gaps between its marks, so its centre is a mean and needn't be a level. Weight in a distant band can pull a mark far out, and the centre too.", "The U lowers the filled states of the shell that it acts on and raises the empty ones, so these figures depend on its size.", "The shares of the highest filled and the lowest empty state are means over any states that are degenerate with them. Those within 0.3 eV can differ, since a flatter band nearby can outweigh that state.", "The rest of the states lies in shells that aren't named, such as most elements' outer s, or in no orbital, as between the atoms. Most metals' empty p shells aren't projected on, so their neighbours' counts and shares take in part of that weight.", "The remaining notes are on the crystal's structure and ground state.", "In our tests on oxides, the gap in r²SCAN with a U missed measured ones by 0.5 eV on average, and was about as often too wide as too narrow.", "r²SCAN+U can choose the wrong magnetic order, or give one to a crystal that really has none.", "With a U, an order of the d orbitals can distort a crystal far more than it really does."], "caution": "The crystal's structure or ground state is in some doubt; see the notes after the results.", "values": {"filled_shells": {"Fe 3d": {"electrons_per_atom": 6.2, "centre_eV": -3.49, "lower_mark_eV": -6.0, "upper_mark_eV": -0.5}, "B 2p": {"electrons_per_atom": 1.1, "centre_eV": -7.67, "lower_mark_eV": -9.8, "upper_mark_eV": -4.4}, "O 2p": {"electrons_per_atom": 5.0, "centre_eV": -5.15, "lower_mark_eV": -9.5, "upper_mark_eV": -2.2}, "S 3p": {"electrons_per_atom": 5.1, "centre_eV": -3.17, "lower_mark_eV": -5.3, "upper_mark_eV": -1.4}}, "shares_within_0.3_eV_of_the_valence_band_top_percent": {"Fe 3d": 85, "O 2p": 8, "S 3p": 4, "the rest": 2}, "shares_within_0.3_eV_of_the_conduction_band_bottom_percent": {"Fe 3d": 92, "O 2p": 3, "B 2p": 1, "S 3p": 1, "the rest": 4}, "shares_of_the_highest_filled_state_percent": {"Fe 3d": 79, "O 2p": 11, "S 3p": 7, "the rest": 3}, "shares_of_the_lowest_empty_state_percent": {"Fe 3d": 90, "O 2p": 3, "B 2p": 1, "the rest": 6}}, "structure": {"cell": {"a": 7.711, "b": 10.853, "c": 6.677, "beta": 124.85}, "sites": [["Fe", "2a", 0, 0, 0], ["Fe", "2a", 0.3439, 0, 0.6909], ["Fe", "4b", 0.0194, 0.3253, 0.3426], ["B", "4b", 0.2242, 0.3742, 0.0982], ["B", "4b", 0.3497, 0.2492, 0.8458], ["B", "4b", 0.4743, 0.3739, 0.5949], ["O", "2a", 0.0579, 0, 0.6282], ["O", "2a", 0.7781, 0, 0.0664], ["O", "4b", 0.1413, 0.2106, 0.6323], ["O", "4b", 0.2823, 0.3507, 0.3482], ["O", "4b", 0.3475, 0.2871, 0.0564], ["O", "4b", 0.4188, 0.3559, 0.7705], ["O", "4b", 0.494, 0.1417, 0.9264], ["S", "2a", 0.3467, 0, 0.3446]], "relaxed_in": "r²SCAN+U (U = 2.5 eV on Fe)", "starting_structure": "a guess, made by putting other elements into another crystal's structure, and relaxing or resizing it with learned potentials"}, "ground_state": {"method": "r²SCAN+U", "program": "our DFT code", "energy_above_hull_meV_per_atom": 0, "magnetic_order": "ferrimagnetic"}, "notes_on_the_results": {"notes": ["The remaining notes are on the crystal's structure and ground state.", "The crystal's structure is within 0.1 Å of space group I-43m.", "The crystal's relaxation began in space group I-43m with 23 atoms in the primitive cell, and didn't keep that symmetry.", "The lowest calculated mixture of competing phases rests on the fitted energy of Fe, with which that metal's compounds are usually off by 0.1 eV for each of its atoms, and seldom by over 0.3. Alloys and other metal-rich compounds of Fe are left out in r²SCAN+U, and one of them might lower the mixture.", "Its opposed Fe moments are equal, as in an antiferromagnet, and it counts as ferrimagnetic only because no symmetry relates their sites.", "The electrons with a U may settle in several states, and this is the lowest that a search found in this cell."]}, "run_times": {"this_property": ["Our DFT code, r²SCAN+U single point with density of states (23 atoms, 5×5×5 k-mesh, 10×10×10 k-mesh for the density of states, spin-polarised): 6.0 min on 16 vCPUs (AMD EPYC)."]}}